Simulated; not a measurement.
{"material": "Au(001) on Zr-ended SrZrO₃(101) (orthorhombic perovskite structure)", "family": "metal films on oxides and halides", "design": {"metal": "Au(001)", "substrate": "SrZrO3(101):Zr"}, "interface": "Au(001) on Zr-ended SrZrO₃(101) (orthorhombic perovskite structure)", "metal_structure": "fcc", "model": "A clean film on a clean face, at 0 K. It is strained to a common cell with at least six of its atoms to a layer, and never to a smaller one or a multiple of that, even where the two lattices match, so it usually meets the face at many different sites. The work of adhesion is the work to part them, or twice the metal's surface energy if that is less. The contact angle follows from it by the Young–Dupré equation.", "method": "r²SCAN+rVV10 with PAW at 450 eV, in the DFT code. The learned potential PET-MAD searched for the face's reconstruction and the film's placing, and DFT relaxed the lowest that it found, with the ceramic's lower half held and the film's outer layers rigid. There is no dipole correction. Each material's crystal and surface energy, and an insulator's band edges, were calculated once beforehand, and aren't among this design's timed runs.", "check_against_measurements": {"summary": "The work of adhesion was compared with published wetting, mostly read at second hand (Harding 1970, Ogino 1973, Li 1992, Gladkikh 2015, and others). Nearly all is of liquid drops, whose works were divided by 0.78, the median ratio of the liquids' measured tensions to the calculated surface energies. On 46 pairs, changes were 0.73 J/m² off, against 0.84 for predicting none, but changes of substrate alone were no better than predicting none, and Fe, Co and Ni on silica came out about 1 J/m² too low. So the least change is supported only for a change of metal. A single contact angle, fitted to all pairs, does better, at 0.60. Pairs that reacted in the laboratory were left out, though some are allowed here, such as Ti on MgO. The angle was not scored, and the height and the barrier are unchecked. Three pairs that were found later, on Y₂O₃ and BaTiO₃, were missed by 0.4 to 0.6 J/m², and leave those figures nearly as they are. Only 16 of the listed crystals were compared, so the rest are unchecked, as are films of Sb, Bi and compounds.", "properties": {"work of adhesion": {"bar": "missed, with an error in a change of 0.73 J/m² where at most 0.45 was allowed, and 73% of signs right where 80% were needed", "least_change_taken_as_resolved": "0.8 J/m²"}}, "failed": {"a work of adhesion's change between two substrates": "an error in a change of 0.68 J/m², against a bar of 0.45 and 0.60 for predicting no change"}}, "warnings": ["This face's ending names its highest atoms, or an ionic crystal's highest cation, which needn't make up its whole outer plane."], "work_of_adhesion_J_per_m2": 1.19, "work_to_part_J_per_m2": 1.19, "work_to_part_before_sides_relax_J_per_m2": 1.37, "work_to_part_by_PET_MAD_J_per_m2": 0.68, "given_back_as_sides_relax_J_per_m2": {"film": 0.01, "ceramic": 0.16}, "contact_angle_degrees": 98, "metal_surface_energy_J_per_m2": 1.39, "ceramic_surface_energy_mean_of_both_faces_J_per_m2": 1.44, "first_layer_above_highest_ceramic_atom_angstrom": 2.29, "first_layer_to_nearest_ceramic_atom": {"Au–Sr": {"least_angstrom": 4.75, "mean_angstrom": 4.84, "film_atoms": 8, "film_atoms_near_the_least": 8, "near_means_within_angstrom": 0.35}, "Au–O": {"least_angstrom": 2.3, "mean_angstrom": 2.65, "film_atoms": 8, "film_atoms_near_the_least": 4, "near_means_within_angstrom": 0.35}, "Au–Zr": {"least_angstrom": 3.26, "mean_angstrom": 3.27, "film_atoms": 8, "film_atoms_near_the_least": 8, "near_means_within_angstrom": 0.35}}, "in_the_top_angstrom_of_a_cell_of_the_bare_face": "8 O and 4 Zr", "area_angstrom2": 67.2, "film_principal_strains": [0.0003, -0.0016], "angle_as_laid_between_film_shortest_in_plane_bond_and_face_shortest_repeat_degrees": 44.9, "k_mesh": [3, 3, 1], "electron_barrier_with_HSE06_edges_eV": 2.38, "ceramic_HSE06_gap_on_its_mesh_eV": 5.34, "barrier_range_over_the_middle_atoms_eV": 0.45, "barrier_definition": "The bulk's HSE06 conduction edge, lined up on the electrostatic potential at the slab's middle atoms, less the slab's r²SCAN+rVV10 Fermi level. The range is the span of those atoms' line-ups. That span is between single sites of a thin, relaxed slab, and isn't the mean's error. In 173 test designs the innermost atoms alone moved the mean by at most about 0.25 eV.", "bulk_HSE06_and_r2SCAN_edges_seconds_on_16_CPUs": 61, "crystals": ["SrZrO₃ is indexed in Pnma, with a = 5.824 Å, b = 8.187 Å, c = 5.776 Å, as DFT relaxed it. It started from the Crystallography Open Database's entry 1528398, which PET-MAD relaxed first."], "registry": "Every atom of the first layer ends atop one O of the ceramic, within 0.13 Å sideways.", "structure_relaxed_by_PET_MAD": {"cell_angstrom": [[0.0, 8.187, 0.0], [-8.203, 0.0, 0.0], [0.0, 0.0, 25.879]], "elements": ["Sr", "Sr", "O", "O", "O", "O", "Sr", "Sr", "O", "O", "O", "O", "Zr", "Zr", "Zr", "Zr", "O", "O", "O", "O", "Sr", "Sr", "O", "O", "O", "O", "Sr", "Sr", "O", "O", "O", "O", "Zr", "Zr", "Zr", "Zr", "O", "O", "O", "O", "Au", "Au", "Au", "Au", "Au", "Au", "Au", "Au", "Au", "Au", "Au", "Au", "Au", "Au", "Au", "Au", "Au", "Au", "Au", "Au", "Au", "Au", "Au", "Au", "Au", "Au", "Au", "Au", "Au", "Au", "Au", "Au"], "positions_angstrom": [[-2.002, 6.142, 5.512], [-6.499, 6.141, 5.531], [-3.818, 3.743, 5.502], [-3.817, 0.35, 5.502], [-0.202, 4.5, 5.5], [-0.201, 7.784, 5.501], [-5.771, 2.047, 5.718], [-1.976, 2.047, 5.717], [-7.9, 2.047, 7.051], [-6.089, 4.44, 7.231], [-6.089, 7.843, 7.231], [-3.619, 6.141, 7.321], [-8.147, 0.014, 7.489], [-8.147, 4.08, 7.488], [-4.026, 8.182, 7.489], [-4.026, 4.1, 7.489], [-4.418, 2.047, 7.766], [-1.981, 3.769, 7.832], [-1.981, 0.325, 7.832], [-0.16, 6.141, 7.92], [-6.176, 6.138, 9.548], [-2.079, 6.138, 9.593], [-7.819, 3.786, 9.591], [-7.816, 0.311, 9.593], [-4.305, 4.387, 9.614], [-4.312, 7.896, 9.614], [-1.869, 2.049, 9.727], [-6.014, 2.048, 9.809], [-3.938, 2.047, 11.221], [-1.961, 4.147, 11.175], [-1.962, 8.136, 11.172], [-8.094, 6.14, 11.148], [-3.99, 8.186, 11.595], [-8.145, -0.032, 11.586], [-8.144, 4.124, 11.585], [-3.99, 4.093, 11.597], [-0.034, 2.047, 11.727], [-6.066, 4.025, 11.756], [-6.067, 0.072, 11.764], [-3.981, 6.14, 11.793], [-8.208, 10.234, 14.124], [-6.105, 8.191, 14.105], [-12.176, 10.236, 14.185], [-10.188, 8.185, 14.19], [-8.201, 6.139, 14.169], [-6.102, 12.277, 14.106], [-12.192, 6.138, 14.146], [-10.189, 12.284, 14.191], [-8.1, 12.272, 16.231], [-6.091, 10.236, 16.179], [-12.276, 12.296, 16.233], [-10.172, 10.237, 16.26], [-8.099, 8.202, 16.231], [-6.084, 6.144, 16.18], [-12.277, 8.179, 16.229], [-10.2, 6.145, 16.262], [-8.13, 10.239, 18.329], [-6.079, 8.192, 18.329], [-12.232, 10.239, 18.329], [-10.181, 8.192, 18.329], [-8.13, 6.145, 18.329], [-6.079, 12.286, 18.329], [-12.232, 6.145, 18.329], [-10.181, 12.286, 18.329], [-8.13, 12.286, 20.379], [-6.079, 10.239, 20.379], [-12.232, 12.286, 20.379], [-10.181, 10.239, 20.379], [-8.13, 8.192, 20.379], [-6.079, 6.145, 20.379], [-12.232, 8.192, 20.379], [-10.181, 6.145, 20.379]]}, "structure_relaxed_by_DFT": {"cell_angstrom": [[0.0, 8.187, 0.0], [-8.203, 0.0, 0.0], [0.0, 0.0, 25.879]], "elements": ["Sr", "Sr", "O", "O", "O", "O", "Sr", "Sr", "O", "O", "O", "O", "Zr", "Zr", "Zr", "Zr", "O", "O", "O", "O", "Sr", "Sr", "O", "O", "O", "O", "Sr", "Sr", "O", "O", "O", "O", "Zr", "Zr", "Zr", "Zr", "O", "O", "O", "O", "Au", "Au", "Au", "Au", "Au", "Au", "Au", "Au", "Au", "Au", "Au", "Au", "Au", "Au", "Au", "Au", "Au", "Au", "Au", "Au", "Au", "Au", "Au", "Au", "Au", "Au", "Au", "Au", "Au", "Au", "Au", "Au"], "positions_angstrom": [[-2.002, 6.142, 5.512], [-6.499, 6.141, 5.531], [-3.818, 3.743, 5.502], [-3.817, 0.35, 5.502], [-0.202, 4.5, 5.5], [-0.201, 7.784, 5.501], [-5.771, 2.047, 5.718], [-1.976, 2.047, 5.717], [-7.9, 2.047, 7.051], [-6.089, 4.44, 7.231], [-6.089, 7.843, 7.231], [-3.619, 6.141, 7.321], [-8.147, 0.014, 7.489], [-8.147, 4.08, 7.488], [-4.026, 8.182, 7.489], [-4.026, 4.1, 7.489], [-4.418, 2.047, 7.766], [-1.981, 3.769, 7.832], [-1.981, 0.325, 7.832], [-0.16, 6.141, 7.92], [-6.184, 6.14, 9.501], [-2.079, 6.14, 9.568], [-7.811, 3.77, 9.585], [-7.81, 0.324, 9.585], [-4.324, 4.399, 9.608], [-4.325, 7.881, 9.608], [-1.859, 2.047, 9.725], [-6.004, 2.047, 9.804], [-3.922, 2.047, 11.224], [-1.966, 4.166, 11.16], [-1.966, 8.116, 11.159], [-8.074, 6.141, 11.134], [-3.992, 8.185, 11.567], [-8.143, -0.032, 11.555], [-8.142, 4.126, 11.555], [-3.992, 4.097, 11.567], [-0.08, 2.047, 11.735], [-6.07, 3.986, 11.774], [-6.07, 0.108, 11.777], [-4.01, 6.141, 11.835], [-8.216, 10.235, 14.106], [-6.1, 8.199, 14.09], [-12.162, 10.236, 14.151], [-10.182, 8.183, 14.14], [-8.2, 6.141, 14.134], [-6.1, 12.272, 14.091], [-12.178, 6.141, 14.13], [-10.182, 12.287, 14.14], [-8.106, 12.272, 16.151], [-6.092, 10.234, 16.145], [-12.268, 12.291, 16.15], [-10.176, 10.235, 16.222], [-8.106, 8.198, 16.151], [-6.082, 6.141, 16.141], [-12.268, 8.178, 16.15], [-10.195, 6.141, 16.223], [-8.135, 10.235, 18.227], [-6.085, 8.188, 18.227], [-12.237, 10.235, 18.227], [-10.186, 8.188, 18.227], [-8.135, 6.141, 18.227], [-6.085, 12.282, 18.227], [-12.237, 6.141, 18.227], [-10.186, 12.282, 18.227], [-8.135, 12.282, 20.277], [-6.085, 10.235, 20.277], [-12.237, 12.282, 20.277], [-10.186, 10.235, 20.277], [-8.135, 8.188, 20.277], [-6.085, 6.141, 20.277], [-12.237, 8.188, 20.277], [-10.186, 6.141, 20.277]]}, "run_times": ["search of a film's placings with PET-MAD (72 atoms): 57 s on 16 vCPUs (AMD EPYC).", "r²SCAN+rVV10 relaxation of a slab, 5 runs (32 to 72 atoms): 45 to 179 s each on 16 vCPUs (AMD EPYC, Intel Xeon).", "r²SCAN+rVV10 levels of a slab (72 atoms): 80 s on 16 vCPUs (AMD EPYC)."]}